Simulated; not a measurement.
{"formula": "Zr3SiO8", "space_group": "I-42m", "property": "point defect", "of": {"defect": "Ni on Zr's site", "site": ["Zr", "4d", 0, 0.5, 0.25]}, "method": {"name": "HSE06 supercell at one k-point, with the atoms held where r²SCAN left them after a search in PBEsol, and corrected for its size", "program": "VASP 6.6.1, with our DFT code for the band gap and the permittivities, and pydefect 0.10.1 for the correction", "known_error": "Twelve levels of V to Ni in five semiconductors, none an oxide or halide, lay 0.2 eV too near the valence band on average and up to 0.75."}, "notes": ["Only the nearest neighbours are listed, so longer bonds may be left out.", "The remaining notes are on the crystal's structure and ground state.", "The gap in r²SCAN is typically 20 to 30% too narrow, by our tests."], "caution": "Some of these results are doubtful; see the notes after them.", "values": {"host_band_gap_eV": 5.66, "stable_charges": [2, -1, -2, -3], "further_charges_may_be_stable": true, "transition_levels": [{"charges": "+2/-1", "above_valence_band_eV": 0.49, "below_conduction_band_eV": 5.16}, {"charges": "-1/-2", "above_valence_band_eV": 1.61, "below_conduction_band_eV": 4.05}, {"charges": "-2/-3", "above_valence_band_eV": 5.55, "below_conduction_band_eV": 0.11}]}, "structure": {"cell": {"a": 4.966, "c": 10.455}, "sites": [["Zr", "2a", 0, 0, 0], ["Zr", "4d", 0, 0.5, 0.25], ["Si", "2b", 0, 0, 0.5], ["O", "8i", 0.1893, 0.1893, 0.1613], ["O", "8i", 0.201, 0.201, 0.4161]], "relaxed_in": "r²SCAN", "starting_structure": "a calculated one from the Open Quantum Materials Database"}, "ground_state": {"method": "r²SCAN", "program": "our DFT code", "energy_above_hull_meV_per_atom": 47, "magnetic_order": "none"}, "notes_on_the_results": {"notes": ["Charges from +2 to −4 were calculated, in a supercell of 96 atoms whose images lie 9.9 Å apart. There, at one mean-value k-point, away from Γ, VASP relaxed 34 defect structures with PBEsol, and then, with r²SCAN, the best at each charge that the defect held. A relaxation stops, often at its first step in the second functional, once it is predicted to gain under 4 meV more in the first or 8 meV in the second, and that gain is counted. One that runs out of steps may have up to 50 meV left. The size correction (after Kumagai and Oba) uses a static permittivity of 16 to 24 by axis. Of two sites it is on the one that is lowest at a charge of −2, by 0.19 eV in PBEsol. Its other charges were started only there, and on another site its levels may differ.", "VASP then ran HSE06 on seven of the defect's structures and on the perfect cell, with the atoms held. Those are the states that were stable in r²SCAN or might become so, and the hybrid hasn't tested any other charge. The valence-band top is the perfect cell's highest level, moved by r²SCAN's step from its k-point to the true top, and the gap of 5.7 eV is HSE06's by our DFT code.", "As the Fermi level rises through the gap, the defect's charge goes from +2 to −1, then −2, then −3. (+2/−1) lies 0.49 eV above the valence-band top and 5.16 eV below the conduction-band bottom. It takes more than one electron at once, but there the charge +1 lies 0.00 eV higher and 0 lies 0.07 eV higher, so near that a negative U isn't shown. (−1/−2) lies 1.61 eV above the valence-band top and 4.05 eV below the conduction-band bottom. (−2/−3) lies 5.55 eV above the valence-band top and 0.11 eV below the conduction-band bottom.", "Counting from the valence-band top, the study from r²SCAN's energies, in the same gap, has (+2/+1) at 0.72 eV; (+1/0) at 0.79 eV; (0/−1) at 1.18 eV; (−1/−2) at 2.06 eV; (−2/−3) at 5.36 eV.", "At a charge of −2, with two unpaired electrons and 89% of the atoms' spin on one Ni, it has 6 O at 1.94 to 2.30 Å, where Zr had 6 O at 2.03 to 2.49 Å, and lies 0.4 Å off the site. At a charge of −3, with one unpaired electron and 88% of the atoms' spin on one Ni, it has 4 O at 1.88 to 2.10 Å, where Zr had 4 O at 2.03 Å (of which 2 O are now 2.72 Å away), and lies 1.0 Å off the site. At a charge of −1, with three unpaired electrons and 73% of the atoms' spin on one Ni, it has 4 O at 1.91 Å, where Zr had 4 O at 2.03 Å. At a charge of +2, with two unpaired electrons and 65% of the atoms' spin on two O, it has 6 O at 1.84 to 1.98 Å, where Zr had 4 O at 2.03 Å, and lies 0.6 Å off the site.", "At a charge of +1, HSE06 leaves a force of 1.8 eV/Å, net of any in the perfect cell, on an atom of a localised state that misses being stable by 0.00 eV, so that state might gain up to some tenths of an eV by relaxing.", "Where Ni has a partly filled d or f shell, its levels are less sure, since its structures and spins are r²SCAN's, and a hybrid too can misplace such a shell. That near the conduction-band bottom, and at so high a charge, (−2/−3) may not lie in the gap at all, given the error of the correction for the cell's size.", "In the study in r²SCAN, the last electron at a charge of −3 is bound hardly more deeply, if at all, than one that traps itself in the perfect crystal, which gains 0.57 eV with its self-interaction avoided. So it may belong or pass to the host, and that charge may not be stable. HSE06 often makes so wide a gap too narrow, by a few tenths of an eV or, in the widest, by over 2 eV, so levels may lie further from one edge or both than is given, and one just inside the true gap may be missed."]}, "run_times": {"this_property": ["Our DFT code, r²SCAN single point (12 atoms, 75 k-points): 5 s on 4 vCPUs (Intel Xeon 6975P-C).", "Our DFT code, HSE06 single point with band energies (12 atoms, 75 k-points, bands at 4 k-points): 84 s on 16 vCPUs (AMD EPYC).", "Our DFT code, r²SCAN single point with band energies (12 atoms, 147 k-points, bands at 4 k-points): 6 s on 4 vCPUs (Intel Xeon 6975P-C).", "Our DFT code, r²SCAN DFPT Γ-point phonons, permittivity and Born charges with their ground state (12 atoms, 75 k-points, further k-points of its own for the field's response): 13 s on 16 vCPUs (AMD EPYC).", "pydefect, finite-size charge corrections, 44 runs: 2 to 3 s each on 4 vCPUs, summing to 2.0 min.", "Its runs, timed or not, include those on the perfect crystal, and the semilocal search for the defect's structures."]}}